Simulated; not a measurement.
{"formula": "EuPdP", "space_group": "P6_3/mmc", "property": "Raman spectrum", "method": {"name": "harmonic modes at Γ, from force constants by displacements in r²SCAN", "program": "The DFT code, with our own scripts for the modes and their symmetries", "known_error": "In our tests on 8 metals, half of 23 measured Raman lines were met within 2.1%, but three were 13 to 15% off."}, "notes": ["Only a few kinds of bond are examined in naming a mode's motion, so it may also stretch others.", "The lines' areas aren't calculated.", "Scattering by magnons is left out.", "The k-points can move a metal's low modes far: in our tests a denser mesh raised one by half in one metal, and made a large imaginary one real in another.", "The remaining notes are on the crystal's structure and ground state.", "r²SCAN puts Eu's filled 4f levels too high, which narrows the gap of a compound of divalent Eu or closes it, and its volume can be 5% too small. It also binds trivalent Eu too weakly, by about 0.6 eV for each Eu atom beyond its usual error, in our test against measurement.", "r²SCAN can choose the wrong magnetic order in a metal."], "caution": "Some of these results are doubtful; see the notes after them.", "structure": {"cell": {"a": 4.145, "c": 8.327}, "sites": [["Eu", "2a", 0, 0, 0], ["Pd", "2c", "1/3", "2/3", 0.25], ["P", "2d", "1/3", "2/3", 0.75]], "relaxed_in": "r²SCAN", "starting_structure": "a calculated one from the Materials Project"}, "values": {"lines_allowed_by_symmetry": 2, "strongest_line_cm-1": null, "strongest_line_percent_of_area": null, "strongest_line_efficiency_1e-9_per_cm_per_sr": null, "total_efficiency_1e-9_per_cm_per_sr": null, "lines": [{"frequency_cm-1": 83, "symmetry": "E2g", "kinetic_energy_and_motion": "Pd 82%, P 18%"}, {"frequency_cm-1": 308, "symmetry": "E2g", "kinetic_energy_and_motion": "P 82%, Pd 18%; stretches Pd–P"}], "optical_modes_by_where_symmetry_allows_them": {"Raman": "2E2g", "infrared": "2A2u + 2E1u", "neither Raman nor infrared": "2B1g + B2u + E2u"}}, "ground_state": {"method": "r²SCAN", "program": "dft", "energy_above_hull_meV_per_atom": 0, "magnetic_order": "ferromagnetic", "kind_of_order_is_decided_in_this_method": false}, "notes_on_the_results": {"notes": ["In r²SCAN the crystal has no gap, so any laser would be in resonance.", "A separate calculation of its harmonic spectrum, by frozen waves, found no imaginary mode at its own wavevectors.", "The remaining notes are on the crystal's structure and ground state.", "Learned potentials relaxed some other structures of this formula and put them higher, and DFT didn't calculate them, so one may still be lower.", "The magnetic order is undecided, since the lowest states are too close to rank with confidence."]}, "run_times": {"this_property": ["r²SCAN finite-difference Γ-point phonons with their ground state (6 atoms, 864 k-points, spin-polarised): 4.7 min on 16 vCPUs (Intel Xeon)."]}}